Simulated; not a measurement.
{"formula": "PbVO3Cl", "space_group": "Pnma", "property": "relaxed structure and ground state", "method": {"name": "optB86b-vdW", "program": "VASP 6.6.1", "in_general": "The crystal is relaxed with density functional theory in VASP, a plane-wave PAW code, using optB86b-vdW, a nonlocal van der Waals functional, with spin. DFT starts from a learned potential's guess (PET-MAD or PET-OMat) where that lies near the starting structure, and from the starting structure too where the guess goes far. A few collinear magnetic orders are tried wherever a moment survives, and the relaxation keeps the starting symmetry unless such an order lowers it. All this is at 0 K, for perfectly ordered crystals, without zero-point energy, spin–orbit coupling or a Hubbard U. VASP gives the energies, forces and stresses, and our own optimiser moves the atoms and the cell, with the stress corrected for the finite cutoff.", "caveats": ["Spin–orbit coupling, which is left out, may narrow this gap. In our tests on 186 insulators with lead, pooled over methods from PBE and r²SCAN to hybrids and G₀W₀, it took 0.3 eV off the gap in the median, and up to 1.4."]}, "values": {"volume_Å3_per_atom": 15.83, "density_g_per_cm3": 5.97, "formation_energy_eV_per_atom": -2.05, "band_gap_eV": 2.05, "least_direct_gap_eV": 2.15, "magnetic_order": "none"}, "structure": {"cell": {"a": 10.073, "b": 5.274, "c": 7.15}, "sites": [["Pb", "4c", 0.1737, 0.25, 0.1036], ["V", "4c", 0.0275, 0.25, 0.5689], ["O", "4c", 0.1395, 0.25, 0.732], ["O", "8d", 0.0896, 0.0062, 0.3878], ["Cl", "4c", 0.3941, 0.25, 0.445]], "relaxed_in": "optB86b-vdW", "starting_structure": "a measured one from the Crystallography Open Database", "before_relaxation": {"space_group": "Pnma", "cell": {"a": 10.022, "b": 5.287, "c": 7.171}, "sites": [["Pb", "4c", 0.1701, 0.25, 0.1154], ["V", "4c", 0.0274, 0.25, 0.5681], ["O", "4c", 0.1401, 0.25, 0.7284], ["O", "8d", 0.0892, 0.0084, 0.3867], ["Cl", "4c", 0.3951, 0.25, 0.447]]}}, "measured": ["Measured at 153 K: a = 10.022 Å, b = 5.287 Å and c = 7.171 Å (Sahin and Emirdag-Eanes, Zeitschrift für Kristallographie - New Crystal Structures 222, 159, 2007; COD 8102966). The relaxed volume is the same. In the measured cell, the relaxed fractional coordinates put every atom within 0.10 Å of its measured place."], "notes_on_the_results": {"notes": ["Relaxed PbVO₃Cl: space group Pnma, 24 atoms in the primitive cell, 15.83 Å³ per atom, 5.97 g/cm³", "Neighbours: Pb has 3 O (2 at 2.55 and 1 at 2.68 Å) and 4 Cl (1 at 2.84, 2 at 2.95 and 1 at 3.30 Å) [4 more O at 3.14 to 3.37 Å]. V has 5 O (1 at 1.62, 2 at 1.82 and 2 at 1.93 Å) [VO₅ square pyramid]. O1 has 1 V at 1.62 Å and 1 Pb at 2.68 Å (V–O–Pb 143°). O2 has 2 V at 1.82 and 1.93 Å (100° apart) and 1 Pb at 2.55 Å. Cl has 4 Pb (1 at 2.84, 2 at 2.95 and 1 at 3.30 Å). The shortest V–V distance is 2.87 Å and Pb–V 3.64 Å.", "The strongest bonds, judged by their lengths, form layers, and the shortest contact between those is Pb–O at 3.14 Å.", "DFT ends in this structure both from the starting structure and from a learned potential's guess.", "Formation energy: −2.050 eV per atom, from fcc Pb (space group Fm-3m), bcc V (space group Im-3m), O₂ molecules and Cl₂ molecules.", "Magnetism: no moments survive from a start with parallel spins.", "Band gap (optB86b-vdW): 2.05 eV, indirect, from the zone-boundary point k = (0, 0.5, 0.5) to the zone-boundary point k = (0.5, 0, 0.5). The least direct gap is 2.15 eV, at a point near k = (0.13, 0, 0). Spin–orbit coupling, which is left out, may narrow this gap. In our tests on 186 insulators with lead, pooled over methods from PBE and r²SCAN to hybrids and G₀W₀, it took 0.3 eV off the gap in the median, and up to 1.4. Here k is in the reciprocal axes of the conventional cell."]}, "run_times": {"this_calculation": ["The learned potential PET-OMat, first guess at the structure, which DFT may not use (24 atoms): 11 s on 4 vCPUs (AMD EPYC).", "VASP, optB86b-vdW single point, 2 runs (24 atoms, spin-polarised, light settings): 2.5 min (12 k-points) and 3.0 min (18 k-points) on 32 vCPUs.", "The learned potential PET-OMat, finite-difference Hessian to precondition DFT's relaxation, 3 runs (24 atoms): 9 to 11 s each on 4 vCPUs (AMD EPYC), summing to 31 s.", "VASP, optB86b-vdW relaxation, 3 runs (24 atoms): from 5.8 min (12 k-points, 5 steps) to 9.1 min (48 k-points, 3 steps) on 32 vCPUs, summing to 23 min.", "VASP, optB86b-vdW single point with band energies (24 atoms, 36 k-points, bands at 141 k-points): 19 min on 32 vCPUs (AMD EPYC).", "Together these used 25 vCPU-hours."]}}